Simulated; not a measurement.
{"formula": "Ca2BN2F", "space_group": "Pnma", "property": "electronic permittivity and Born charges", "method": {"name": "HSE06 perturbation theory, with the ions held, on the structure from r²SCAN", "program": "dft", "known_error": "In our tests of HSE06 on 19 crystals without moments, the electronic permittivity was typically 2% from the measured one, and at worst 35% too low."}, "notes": ["Those differ slightly, which adds to the error of any difference between the runs, and can by itself fail a check.", "The indices and the reflectance, at normal incidence, hold well below the gap and above the vibrations, and the polarisability is by Clausius and Mossotti's relation. A single permittivity is a mean over directions, and the single index and the reflectance follow from the mean electronic permittivity. The principal indices are listed lowest first, and the birefringence is their spread.", "Tensors have x along a and y in the plane of a and b, and a Born tensor is that of the atom at its site's listed position, with a row for each direction of the field. An element's sites are numbered in the structure's order.", "The structure's stability wasn't tested in HSE06.", "The remaining notes are on the crystal's structure and ground state.", "The gap in r²SCAN is typically 20 to 30% too narrow, by our tests."], "caution": "Some of these results are doubtful; see the notes after them.", "values": {"electronic_permittivity": 3.32, "refractive_index": 1.82, "principal_refractive_indices": [1.754, 1.797, 1.911], "birefringence": 0.157, "reflectance_below_the_gap": 0.085, "electronic_polarisability_Å3_per_formula_unit": 8.64, "electronic_permittivity_tensor": [[3.23, 0, 0], [0, 3.08, 0], [0, 0, 3.65]], "born_charges_e": [{"site": "Ca1", "mean": 2.45, "tensor": [[2.58, 0, 0.09], [0, 2.42, 0], [0.01, 0, 2.34]]}, {"site": "Ca2", "mean": 2.33, "tensor": [[2.1, 0, -0.11], [0, 2.35, 0], [0.05, 0, 2.55]]}, {"site": "B", "mean": 0.97, "tensor": [[0.92, 0, -1.57], [0, -0.12, 0], [-1.61, 0, 2.12]]}, {"site": "N1", "mean": -2.24, "tensor": [[-2.14, 0, 0.62], [0, -1.71, 0], [0.75, 0, -2.87]]}, {"site": "N2", "mean": -2.2, "tensor": [[-2.05, 0, 0.81], [0, -1.68, 0], [0.8, 0, -2.86]]}, {"site": "F", "mean": -1.32, "tensor": [[-1.41, 0, -0.15], [0, -1.27, 0], [-0.06, 0, -1.27]]}]}, "structure": {"cell": {"a": 9.151, "b": 3.649, "c": 9.948}, "sites": [["Ca", "4c", 0.0255, 0.25, 0.1568], ["Ca", "4c", 0.1755, 0.25, 0.5261], ["B", "4c", 0.2355, 0.25, 0.8246], ["N", "4c", 0.1533, 0.25, 0.9368], ["N", "4c", 0.3215, 0.25, 0.7178], ["F", "4c", 0.4593, 0.25, 0.105]], "relaxed_in": "r²SCAN", "starting_structure": "a calculated one from the Materials Project"}, "ground_state": {"method": "r²SCAN", "program": "dft", "energy_above_hull_meV_per_atom": 0, "magnetic_order": "none"}, "notes_on_the_results": {"notes": ["The field's k-mesh was a little too coarse. So HSE06's response is corrected by two thirds of the change that r²SCAN shows from that mesh to a converged one, since HSE06's electronic permittivity changed by about that share in our tests. Uncorrected, the mean electronic permittivity is 3.29."]}, "run_times": {"this_property": ["HSE06 single point (24 atoms, 8 k-points): 17 s on 16 vCPUs (AMD EPYC).", "HSE06 DFPT permittivity and Born charges with their ground state (24 atoms, 8 k-points): 6.9 min on 16 vCPUs (AMD EPYC).", "r²SCAN DFPT permittivity and Born charges with their ground state (24 atoms, 8 k-points): 92 s on 4 vCPUs (AMD EPYC).", "r²SCAN DFPT permittivity and Born charges with their ground state (24 atoms, 32 k-points, 32-point k-mesh for the density and further k-points of its own for the field's response): 16 s on 16 vCPUs (AMD EPYC).", "Together these used 2.1 vCPU-hours."]}}